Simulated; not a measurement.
{"formula": "Ba6Ag3Au", "space_group": "P2_1/m", "property": "Bader charges", "method": {"name": "r²SCAN, with Bader's analysis of the density", "program": "our DFT code", "known_error": "In our tests on over 100 crystals, our DFT code's and VASP's mean charges of an element differed by 0.01 e in the median, and by about 0.3 e at most, in perchlorates, where our DFT code's match a calculation with all the electrons."}, "notes": ["Sites are numbered by element in the order of the structure's list, and are given only where an element's atoms differ by 0.05 e or more.", "A Bader charge is not an oxidation state: in a salt it's usually smaller, and in an alloy it also counts how the atoms share the space.", "Our own script averages the atoms' charges, and gives any maximum of the density on a bond between two like atoms of a non-metal or metalloid to those atoms.", "Electrons between the atoms, as in an electride, count as an atom's unless the density has a maximum there.", "The values leave out spin–orbit coupling."], "caution": "The crystal's structure or ground state is in some doubt; see the notes after the results.", "values": {"mean_charges_e": {"Ba": 0.91, "Ag": -1.3, "Au": -1.57}, "charges_of_unlike_sites_e": {"Ba1": 0.83, "Ba2": 0.76, "Ba3": 0.96, "Ba4": 1.11, "Ba5": 0.92, "Ba6": 0.9, "Ag1": -1.33, "Ag2": -1.04, "Ag3": -1.54}, "mean_basin_volumes_Å3": {"Ba": 41.1, "Ag": 45.3, "Au": 44.6}}, "structure": {"cell": {"a": 12.793, "b": 4.644, "c": 15.561, "beta": 112.42}, "sites": [["Ba", "2e", 0.0162, 0.25, 0.3886], ["Ba", "2e", 0.0599, 0.25, 0.901], ["Ba", "2e", 0.3993, 0.25, 0.5903], ["Ba", "2e", 0.6545, 0.25, 0.9005], ["Ba", "2e", 0.6628, 0.25, 0.1974], ["Ba", "2e", 0.7371, 0.25, 0.6781], ["Ag", "2e", 0.1644, 0.25, 0.1484], ["Ag", "2e", 0.4318, 0.25, 0.9764], ["Ag", "2e", 0.8071, 0.25, 0.4705], ["Au", "2e", 0.4261, 0.25, 0.2671]], "relaxed_in": "r²SCAN", "starting_structure": "a calculated one from the Alexandria database"}, "ground_state": {"method": "r²SCAN", "program": "our DFT code", "energy_above_hull_meV_per_atom": 46, "magnetic_order": "ferromagnetic", "kind_of_order_is_decided_in_this_method": false}, "notes_on_the_results": {"notes": ["The remaining notes are on the crystal's structure and ground state.", "The magnetic order is undecided, since a rougher run with opposed spins, which are slight within the atomic spheres, ended near or below parallel spins and wasn't followed up. DFT often gives a metal weak moments that the real one lacks, so this one's may not be real."]}, "run_times": {"this_property": ["Our DFT code, r²SCAN single point with Bader charges, with its SCF unconverged (20 atoms, 120 k-points, spin-polarised): 14 min on 16 vCPUs (Intel Xeon).", "Our DFT code, r²SCAN single point with Bader charges (20 atoms, 120 k-points, spin-polarised): 35 min on 32 vCPUs (Intel Xeon).", "Together these used 22 vCPU-hours."]}}